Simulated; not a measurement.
{"series": "Loss of OH from Sn(OH)Z3 as a radical, in the gas", "what_changes": "the ligand Z, which stays", "about": "These values are gathered from the members' own records, and the series may have further members that aren't given here. A pair of members is compared in the methods that have both. The methods disagree on it if two put it in opposite orders, each by more than any stated margin, and it's otherwise too close to tell if one is within that margin. Signs are counted likewise. A percentage is null where the mean size is within the margin. Agreement between methods doesn't show that they're right.", "quantities": [{"quantity": "the reaction's enthalpy at 298 K, in kJ/mol", "methods_and_checks": ["Single points, in Gaussian bases, on PBE0-D3(BJ) structures, with shared vibrational and spin–orbit terms. CCSD(T) is in a triple-zeta basis, with MP2's correction to quadruple zeta. A member may never have been made. The check that follows covers only the members that are marked as within it. On 36 measured main-group bond enthalpies (nearly all to H, halogens or alkyls, and none of them to Ga or In), ωB97M-V is off by a mean of 10 kJ/mol (3.1%), and passes the marks that were set beforehand."], "members": [{"member": "SnH3(OH) (Z = H)", "ωB97M-V": 375.9, "PBE0-D3(BJ)": 364.7, "r²SCAN-D4": 364.1, "ωB97M(2)": 383.0, "CCSD(T)": 378.8}, {"member": "SnMe3(OH) (Z = Me)", "ωB97M-V": 398.6, "PBE0-D3(BJ)": 385.3, "r²SCAN-D4": 385.0, "ωB97M(2)": 405.3, "CCSD(T)": 402.1}, {"member": "SnF3(OH) (Z = F)", "ωB97M-V": 354.8, "PBE0-D3(BJ)": 343.1, "r²SCAN-D4": 341.5, "ωB97M(2)": 363.4, "CCSD(T)": 365.7}, {"member": "SnCl3(OH) (Z = Cl)", "ωB97M-V": 353.8, "PBE0-D3(BJ)": 338.8, "r²SCAN-D4": 338.6, "ωB97M(2)": 364.2, "CCSD(T)": 359.9}, {"member": "Sn(NMe2)3(OH) (Z = NMe2, dimethylamido)", "ωB97M-V": 364.5, "PBE0-D3(BJ)": 338.9, "r²SCAN-D4": 322.1, "ωB97M(2)": 368.5, "CCSD(T)": 364.4}, {"member": "Sn(OH)4 (Z = OH, hydroxo)", "ωB97M-V": 368.4, "PBE0-D3(BJ)": 354.4, "r²SCAN-D4": 350.7, "ωB97M(2)": 377.0, "CCSD(T)": 377.7}], "agreement": {"margin": 4.0, "all methods": {"on_each_member's_sign": {"agree": 6, "disagree": 0}, "on_each_pair's_order": {"agree": 10, "disagree": 2, "too_close_to_tell": 3}}, "PBE0-D3(BJ) against ωB97M-V": {"on_each_member's_sign": {"agree": 6, "disagree": 0}, "on_each_pair's_order": {"agree": 11, "disagree": 1, "too_close_to_tell": 3}, "mean_difference": -15.1, "mean_absolute_difference_as_percent_of_the_mean_size": 4.1, "mean_absolute_difference_in_changes_between_members_as_percent_of_their_mean_size": 28.4}, "r²SCAN-D4 against ωB97M-V": {"on_each_member's_sign": {"agree": 6, "disagree": 0}, "on_each_pair's_order": {"agree": 11, "disagree": 2, "too_close_to_tell": 2}, "mean_difference": -19.0, "mean_absolute_difference_as_percent_of_the_mean_size": 5.1, "mean_absolute_difference_in_changes_between_members_as_percent_of_their_mean_size": 57.6}, "ωB97M(2) against ωB97M-V": {"on_each_member's_sign": {"agree": 6, "disagree": 0}, "on_each_pair's_order": {"agree": 13, "disagree": 0, "too_close_to_tell": 2}, "mean_difference": 7.57, "mean_absolute_difference_as_percent_of_the_mean_size": 2.0, "mean_absolute_difference_in_changes_between_members_as_percent_of_their_mean_size": 13.5}, "CCSD(T) against ωB97M-V": {"on_each_member's_sign": {"agree": 6, "disagree": 0}, "on_each_pair's_order": {"agree": 11, "disagree": 0, "too_close_to_tell": 4}, "mean_difference": 5.43, "mean_absolute_difference_as_percent_of_the_mean_size": 1.5, "mean_absolute_difference_in_changes_between_members_as_percent_of_their_mean_size": 26.4}}}, {"quantity": "the length of the bond that breaks, in Å", "methods_and_checks": ["Relaxed in PBE0-D3(BJ), in the DFT code. On 33 measured gas-phase bond lengths, PBE0-D3(BJ) is off by a mean of 0.009 Å (0.5%), and passes the marks that were set beforehand."], "members": [{"member": "SnH3(OH) (Z = H)", "PBE0-D3(BJ)": 1.974}, {"member": "SnMe3(OH) (Z = Me)", "PBE0-D3(BJ)": 1.987}, {"member": "SnF3(OH) (Z = F)", "PBE0-D3(BJ)": 1.922}, {"member": "SnCl3(OH) (Z = Cl)", "PBE0-D3(BJ)": 1.935}, {"member": "Sn(NMe2)3(OH) (Z = NMe2, dimethylamido)", "PBE0-D3(BJ)": 1.973}, {"member": "Sn(OH)4 (Z = OH, hydroxo)", "PBE0-D3(BJ)": 1.945}]}]}